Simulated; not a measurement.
{"formula": "Ag4P2S7", "space_group": "C2/c", "property": "point defect", "of": {"defect": "F on S's site", "site": ["S", "8f", 0.0047, 0.3654, 0.5993]}, "method": {"name": "DD-RSH-CAM supercell at one k-point, with the atoms held where r²SCAN left them after a search in PBEsol, and corrected for its size", "program": "VASP 6.6.1, with our DFT code for the band gap and the permittivities, and pydefect 0.10.1 for the correction", "known_error": "Seventeen donors' levels were 0.19 eV from measured ones on average, but the six deeper than 0.1 eV were 0.4 off and the worst 1.7."}, "notes": ["Only the nearest neighbours are listed, so longer bonds may be left out.", "The remaining notes are on the crystal's structure and ground state.", "r²SCAN puts Cu's and Ag's filled d levels too high, so such a compound's gap is typically 0.6 to 1.1 eV too narrow, and can close."], "caution": "Some of these results are doubtful; see the notes after them.", "values": {"host_band_gap_eV": 3.4, "stable_charges": [1, -1], "transition_levels": [{"charges": "+1/-1", "above_valence_band_eV": 2.08, "below_conduction_band_eV": 1.31}]}, "structure": {"cell": {"a": 10.881, "b": 6.547, "c": 16.333, "beta": 106.73}, "sites": [["Ag", "8f", 0.0394, 0.2153, 0.0538], ["Ag", "8f", 0.2421, 0.2084, 0.662], ["P", "8f", 0.1088, 0.1779, 0.8567], ["S", "4e", 0, -0.0024, 0.25], ["S", "8f", 0.0047, 0.3654, 0.5993], ["S", "8f", 0.1731, 0.064, 0.4359], ["S", "8f", 0.2439, 0.1786, 0.1766]], "relaxed_in": "r²SCAN", "starting_structure": "a measured one from the Crystallography Open Database"}, "ground_state": {"method": "r²SCAN", "program": "our DFT code", "energy_above_hull_meV_per_atom": 0, "magnetic_order": "none"}, "notes_on_the_results": {"notes": ["Charges from +1 to −1 were calculated, in a supercell of 78 atoms whose images lie 10.9 Å apart. There, at one mean-value k-point, away from Γ, VASP relaxed twelve defect structures with PBEsol, and then, with r²SCAN, the best at each charge that the defect held. A relaxation stops, often at its first step in the second functional, once it is predicted to gain under 4 meV more in the first or 8 meV in the second, and that gain is counted. One that runs out of steps may have up to 50 meV left. The size correction (after Kumagai and Oba) uses a static permittivity of 8.6 to 11.7 by axis. Of three sites it is on the one that is lowest at a charge of +1, by 0.07 and 0.73 eV in PBEsol. Its other charges were started only there, and on another site its levels may differ. Of the four sites that S has, only three were calculated.", "VASP then ran DD-RSH-CAM on three of the defect's structures and on the perfect cell, with the atoms held. Those are the states that were stable in r²SCAN or might become so, and the hybrid hasn't tested any other charge. The valence-band top is the perfect cell's highest level, moved by r²SCAN's step from its k-point to the true top, and the gap of 3.4 eV is DD-RSH-CAM's by our DFT code. DD-RSH-CAM's share of exact exchange falls from 100% at short range to 16% at long range, which is the inverse of the crystal's electronic permittivity, and is half way between at 0.4 Å.", "As the Fermi level rises through the gap, the defect's charge goes from +1 to −1. (+1/−1) lies 2.08 eV above the valence-band top and 1.31 eV below the conduction-band bottom. It takes more than one electron at once (negative U), and there the charge 0 lies 0.34 eV higher.", "Counting from the valence-band top, the study from r²SCAN's energies, in HSE06's gap of 2.9 eV, has (+1/−1) at 1.65 eV. That puts (+1/−1) 1.25 eV below HSE06's conduction-band bottom.", "At a charge of +1, it has 1 P at 1.59 Å, where S had 1 P at 2.01 Å and 2 Ag at 2.60 to 2.69 Å (of which 2 Ag are now 3.57 to 3.79 Å away), and lies 0.6 Å off the site, and one Ag atom has moved 1.2 Å away from the defect's site. At a charge of −1, it has 1 P at 1.68 Å and 1 Ag at 2.62 Å, where S had 1 P at 2.01 Å and 2 Ag at 2.60 to 2.69 Å (of which 1 Ag is now 4.05 Å away), and lies 1.3 Å off the site.", "At a charge of +1, DD-RSH-CAM leaves a force of 1.4 eV/Å, net of any in the perfect cell, on an atom, so that state might gain up to some tenths of an eV by relaxing."]}, "run_times": {"this_property": ["Our DFT code, r²SCAN DFPT permittivity and Born charges with their ground state (26 atoms, 32 k-points, further k-points of its own for the field's response): 53 s on 16 vCPUs (AMD EPYC).", "Our DFT code, RPA@r²SCAN dielectric matrix at one q-point with its ground state (26 atoms, 3 k-points, 2,324 empty bands, 100 eV screening cutoff): 3.2 min on 16 vCPUs (AMD EPYC).", "Our DFT code, DD-RSH-CAM single point (26 atoms, 15 k-points): 3.1 min on 16 vCPUs (AMD EPYC).", "Our DFT code, DD-RSH-CAM's screened stand-in single point with band energies (26 atoms, 15 k-points, bands at 2 k-points): 4.2 min on 16 vCPUs (AMD EPYC).", "Our DFT code, r²SCAN single point (26 atoms, 15 k-points): 15 s on 4 vCPUs (AMD EPYC).", "Our DFT code, HSE06 single point with band energies (26 atoms, 15 k-points, bands at 2 k-points): 4.5 min on 16 vCPUs (AMD EPYC).", "Our DFT code, r²SCAN single point with band energies (26 atoms, 36 k-points, bands at 4 k-points): 11 s on 16 vCPUs (AMD EPYC).", "Our DFT code, r²SCAN DFPT Γ-point phonons, permittivity and Born charges with their ground state (26 atoms, 32 k-points, further k-points of its own for the field's response): 2.5 min on 16 vCPUs (AMD EPYC).", "pydefect, finite-size charge corrections, 13 runs: 2 to 3 s each on 4 vCPUs, summing to 29 s.", "Its runs, timed or not, include those on the perfect crystal, and the semilocal search for the defect's structures."]}}